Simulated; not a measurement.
{"formula": "BeP2", "space_group": "C2/c", "property": "core-level binding energy in X-ray photoemission", "of": {"line": "Be 1s"}, "method": {"name": "HSE06 without the valence electrons' spin–orbit coupling, with a core electron taken out of one atom in a supercell of 48 atoms, and the valence electrons relaxed (ΔSCF)", "program": "dft", "known_error": "In our tests without moments, this calculation in HSE06 missed 25 measured lines of B to Ti by 0.45 eV on average, mostly on the low side."}, "notes": ["The hole leaves the supercell charged. The DFT code adds 0.25 eV for its periodic images, with the electrons' permittivity of 8.9 to 9.1 that it gives in r²SCAN.", "Counted from the valence band's top, an energy tells as much of that top as of the atom's charge, and a spectrum that is counted from the Fermi level would lie higher.", "The sites of Be are numbered as the structure lists them, and a value without a site is the mean over its atoms.", "The energies are the calculation's own, with no measured line to set their scale. In the supercell, the DFT code's search for a lower state of the electrons was off. Satellites, vibrations and surfaces are left out."], "structure": {"cell": {"a": 10.041, "b": 10.04, "c": 7.923, "beta": 108.42}, "sites": [["Be", "8f", 0.0835, 0.1864, 0.0765], ["Be", "8f", 0.1703, 0.4394, 0.4269], ["P", "4e", 0, 0.067, 0.25], ["P", "4e", 0, 0.5578, 0.25], ["P", "8f", 0.0807, 0.312, 0.5796], ["P", "8f", 0.1659, 0.064, 0.9158], ["P", "8f", 0.2462, 0.3122, 0.2531]], "relaxed_in": "r²SCAN", "starting_structure": "a calculated one from the Materials Project"}, "values": {"binding_energy_from_the_valence_band_top_eV": 110.9, "binding_energy_from_the_valence_band_top_by_site_eV": {"Be1": 110.84, "Be2": 110.95}, "counted_from": "the valence band's top"}, "ground_state": {"method": "r²SCAN", "program": "dft", "energy_above_hull_meV_per_atom": 0, "magnetic_order": "none"}, "notes_on_the_results": {"notes": ["The same calculation in plain r²SCAN gives a mean of 111.52 eV. Part of that difference is the core's own, and alike in all of the element's crystals.", "The remaining notes are on the crystal's structure and ground state.", "At its size, the gap in r²SCAN is typically 20 to 40% too narrow, by our tests, and can be under half the real one."]}, "run_times": {"this_property": ["HSE06 single point (24 atoms, 24 k-points): 24 s on 16 vCPUs (AMD EPYC).", "r²SCAN DFPT permittivity and Born charges with their ground state (24 atoms, 100 k-points, 100-point k-mesh for the density and further k-points of its own for the field's response): 1.8 min on 16 vCPUs (AMD EPYC).", "pydefect, image-charge correction: 2 s on 4 vCPUs (AMD EPYC).", "HSE06 ΔSCF core-level binding energy from a ground state and a spin-polarised core-hole run, 2 runs (48 atoms, 12 k-points): 9.8 to 11 min each on 32 vCPUs (AMD EPYC).", "r²SCAN single point (24 atoms, 24 k-points): 9 s on 4 vCPUs (AMD EPYC).", "r²SCAN ΔSCF core-level binding energy from a ground state and a spin-polarised core-hole run, 2 runs (48 atoms, 12 k-points): 31 to 41 s each on 16 vCPUs (AMD EPYC).", "Together these used 12 vCPU-hours."]}}